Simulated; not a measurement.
{"formula": "Pt2ZrIn", "space_group": "Pmmn", "property": "plasma frequency and Fermi velocity", "method": {"name": "r²SCAN", "program": "The DFT code and BoltzTraP2 26.3.1", "known_error": "In our tests on 28 metals, its plasma frequencies missed the measured ones by 13% in the median and were mostly too high, most of all in the magnets Fe and FeSn, at 1.7 and 2.6 times the measured."}, "notes": ["BoltzTraP2 interpolated the bands from 588 irreducible k-points. The sums over the Fermi surface are at 300 K, without spin–orbit coupling. The plasma frequency is Drude's, unscreened. All electrons are taken to have one mean free path λ, which isn't calculated. Correlations that make electrons heavier are left out."], "structure": {"origin_choice": 2, "cell": {"a": 4.891, "b": 5.917, "c": 4.937}, "sites": [["Pt", "4e", 0.25, 0.5016, 0.2005], ["Zr", "2a", 0.25, 0.25, 0.7058], ["In", "2b", 0.25, 0.75, 0.7104]], "relaxed_in": "r²SCAN", "starting_structure": "a calculated one from the Alexandria database"}, "values": {"plasma_frequency_eV": 4.07, "rms_fermi_velocity_1e5_m_per_s": 4.51, "resistivity_times_mean_free_path_1e-16_ohm_m2": 14.4, "lowest_plasma_frequency_eV": 3.22, "highest_plasma_frequency_eV": 4.59, "resistivity_times_mean_free_path_along_best_axis_1e-16_ohm_m2": 12.1, "resistivity_times_mean_free_path_along_worst_axis_1e-16_ohm_m2": 22.3}, "ground_state": {"method": "r²SCAN", "program": "dft", "energy_above_hull_meV_per_atom": 57, "magnetic_order": "none"}, "notes_on_the_results": {"notes": ["The plasma frequency is 4.59 eV along a, 4.29 along c and 3.22 along b, with a root mean square of 4.07. On their own k-mesh, these sums have 0.56 states per eV and atom at the Fermi level.", "The resistivity times λ is 12.1 × 10⁻¹⁶ Ω m² along a, 12.5 along c and 22.3 along b, with a harmonic mean of 14.4."]}, "run_times": {"this_property": ["r²SCAN single point with band energies (8 atoms, 300 k-points, bands at 96 k-points): 18 s on 4 vCPUs (Intel Xeon).", "r²SCAN single point with band energies, 4 runs (8 atoms, 300 k-points): from 7 s (bands at 244 k-points) to 12 s (bands at 588 k-points) on 16 vCPUs, summing to 38 s.", "BoltzTraP2, band interpolation and Boltzmann transport, 3 runs (8 atoms, 6 bands): from 5 s (96 irreducible k-points) to 8 s (588 irreducible k-points) on 4 vCPUs (AMD EPYC), summing to 19 s.", "Together these used 13 vCPU-minutes."]}}